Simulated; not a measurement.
{"formula": "HgP2", "space_group": "C2/m", "property": "relaxed structure and formation energy", "method": {"name": "r²SCAN+rVV10", "program": "our DFT code", "known_error": "On layered crystals in our tests, it missed measured formation enthalpies by 0.08 eV per atom and volumes by 1.9% on average. Its competing phases and elements may have used any of our builds. Put on one zero, their energies agreed within 0.13 meV per atom in nine of ten, but about one magnetic run in fifty ended in another state."}, "notes": ["A learned potential took the relaxation's first steps, and DFT finished it. No distortion of lower symmetry was looked for, except any that an order of spins or orbitals brings, so the crystal may be unstable against one.", "The values with spin–orbit coupling rest on a further run, with no atom moved. All the others leave it out. In our tests on six compounds, our DFT code and VASP differed by 0.01 eV per atom on average in the coupling's effect on the formation energy.", "The hull is built from a list of measured and predicted phases of these elements, in the same method. Most of those were relaxed by a learned potential and then loosely by DFT, which in a few left the potential's cell as it was.", "The states at the Fermi level are averaged over about 0.1 eV."], "structure": {"cell": {"a": 8.028, "b": 3.284, "c": 4.986, "beta": 104.9}, "sites": [["Hg", "2a", 0, 0, 0], ["P", "4i", 0.2768, 0, 0.3691]], "relaxed_in": "r²SCAN+rVV10", "before_relaxation": {"source": "a calculated one from the Alexandria database", "space_group": "C2/m", "cell": {"a": 8.227, "b": 3.295, "c": 5.186, "beta": 107.02}, "sites": [["Hg", "2a", 0, 0, 0], ["P", "4i", 0.2784, 0, 0.3767]]}}, "values": {"formation_energy_eV_per_atom": 0.028, "energy_above_hull_meV_per_atom": 28, "cohesive_energy_eV_per_atom": 2.58, "band_gap_eV": 0.0, "states_at_fermi_level_per_eV_per_atom": 0.15, "unenhanced_sommerfeld_coefficient_mJ_per_K2_per_mol_of_atoms": 0.35, "density_g_per_cm3": 6.86, "volume_Å3_per_atom": 21.17, "magnetic_order": "none", "formation_energy_with_spin_orbit_eV_per_atom": 0.016, "band_gap_with_spin_orbit_eV": 0.0, "states_at_fermi_level_with_spin_orbit_per_eV_per_atom": 0.15, "dimensions_of_bonding": 2, "is_polar": false, "nearest_neighbours_Å": {"P–P": 2.21, "Hg–P": 2.49}, "neighbours": {"Hg": "2 P at 2.49 Å (180° apart) [4 more P at 3.32 Å]", "P": "2 P at 2.21 Å (96° apart) and 1 Hg at 2.49 Å"}, "shortest_distances_of_other_pairs_Å": {"Hg–Hg": 3.28}, "lowest_mixture_of_other_formulas": [{"formula": "P", "share_of_atoms": 0.667}, {"formula": "Hg", "share_of_atoms": 0.333}], "energy_above_that_mixture_meV_per_atom": 28}, "notes_on_the_results": {"notes": ["The strongest bonds, judged by their lengths, form layers, and the shortest contact between those is Hg–P at 3.32 Å.", "The formation energy is relative to solid Hg and black P (measured enthalpies usually start from red P or else from white P, which lies higher).", "Another structure of this formula, one built by analogy with a form of CdP₂, in space group Pna2_1, lies 25 meV per atom below the crystal. That structure has a formation energy of 0.003 eV per atom and 22.7 Å³ per atom, and is listed with 12 atoms in its primitive cell. On its own mesh of k-points, that structure's gap is 1.5 eV in r²SCAN+rVV10.", "No lower state came from starting with parallel spins.", "Its electrons could fill whole bands, but these overlap the next by at least 0.76 eV."]}, "run_times": {"relaxation_and_ground_state": ["The learned potential PET-MAD, first guess at the structure, which DFT may not use (3 atoms): 9 s on 4 vCPUs (AMD EPYC).", "Our DFT code, r²SCAN+rVV10 single point, 4 runs (3 atoms): from 8 s (162 k-points, spin-polarised) to 11 s (576 k-points, spin-polarised, light settings) on 4 vCPUs (AMD EPYC), summing to 38 s.", "Our DFT code, r²SCAN+rVV10 relaxation, 2 runs (3 atoms): 11 s (672 k-points, 9 steps) and 26 s (3,600 k-points, 8 steps) on 16 vCPUs (AMD EPYC).", "Our DFT code, r²SCAN+rVV10 single point with band energies (3 atoms, 768 k-points, bands at 925 k-points): 9 s on 16 vCPUs (AMD EPYC).", "Our DFT code, r²SCAN+rVV10 single point with density of states (3 atoms, 2,304 k-points): 10 s on 16 vCPUs (AMD EPYC).", "Our DFT code, r²SCAN+rVV10+SOC single point with density of states (3 atoms, 2,304 k-points): 21 s on 16 vCPUs (AMD EPYC).", "Together these used 24 vCPU-minutes."]}}